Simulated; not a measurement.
{"formula": "MgTiNiRh", "space_group": "F-43m", "property": "relaxed structure and formation energy", "method": {"name": "r²SCAN", "program": "dft", "known_error": "On magnetic metals in our tests, it missed measured formation enthalpies by 0.08 eV per atom and volumes by 2% on average. Its competing phases and elements may have used any of our builds. Put on one zero, their energies agreed within 0.13 meV per atom in nine of ten, but about one magnetic run in fifty ended in another state."}, "notes": ["A learned potential took the relaxation's first steps, and DFT finished it. No distortion of lower symmetry was looked for, except any that an order of spins or orbitals brings, so the crystal may be unstable against one.", "The hull is built from a list of measured and predicted phases of these elements, in the same method. Most of those were relaxed by a learned potential and then loosely by DFT, which in a few left the potential's cell as it was.", "In our tests the cohesive energies of 22 transition metals missed by 0.4 eV per atom on average, and a compound carries its elements' errors in proportion.", "The states at the Fermi level are averaged over about 0.1 eV.", "Our list of phases has no other structure of this formula, so none was compared."], "caution": "Some of these results are doubtful; see the notes after them.", "structure": {"cell": {"a": 6.073}, "sites": [["Mg", "4a", 0, 0, 0], ["Ti", "4b", 0.5, 0.5, 0.5], ["Ni", "4c", 0.25, 0.25, 0.25], ["Rh", "4d", 0.75, 0.75, 0.75]], "relaxed_in": "r²SCAN", "before_relaxation": {"source": "a calculated one from the Alexandria database", "space_group": "F-43m", "cell": {"a": 6.128}, "sites": [["Mg", "4a", 0, 0, 0], ["Ti", "4b", 0.5, 0.5, 0.5], ["Ni", "4c", 0.25, 0.25, 0.25], ["Rh", "4d", 0.75, 0.75, 0.75]]}}, "values": {"formation_energy_eV_per_atom": -0.516, "energy_above_hull_meV_per_atom": 76, "cohesive_energy_eV_per_atom": 4.64, "band_gap_eV": 0.0, "states_at_fermi_level_per_eV_per_atom": 0.72, "unenhanced_sommerfeld_coefficient_mJ_per_K2_per_mol_of_atoms": 1.69, "density_g_per_cm3": 6.93, "volume_Å3_per_atom": 14.0, "magnetic_order": "ferromagnetic", "kind_of_order_is_decided_in_this_method": true, "net_moment_μB_per_formula_unit": 0.39, "dimensions_of_bonding": 3, "is_polar": false, "nearest_neighbours_Å": {"Mg–Ni": 2.63, "Mg–Rh": 2.63, "Ti–Ni": 2.63}, "neighbours": {"Mg": "4 Ni at 2.63 Å, 4 Rh at 2.63 Å and 6 Ti at 3.04 Å", "Ti": "4 Ni at 2.63 Å, 4 Rh at 2.63 Å and 6 Mg at 3.04 Å", "Ni": "4 Mg at 2.63 Å, 4 Ti at 2.63 Å and 6 Rh at 3.04 Å", "Rh": "4 Mg at 2.63 Å, 4 Ti at 2.63 Å and 6 Ni at 3.04 Å"}, "lowest_mixture_of_other_formulas": [{"formula": "MgTiRh2", "space_group": "P4/mmm", "share_of_atoms": 0.5, "formation_energy_eV_per_atom": -0.838, "structure_is_from": "OQMD"}, {"formula": "Mg3TiNi2", "space_group": "Fd-3m", "share_of_atoms": 0.25, "formation_energy_eV_per_atom": -0.249, "structure_is_from": "the Materials Project"}, {"formula": "TiNi3", "space_group": "P6_3/mmc", "share_of_atoms": 0.167, "formation_energy_eV_per_atom": -0.465, "structure_is_from": "the Materials Project"}, {"formula": "TiNi", "space_group": "Cmcm", "share_of_atoms": 0.083, "formation_energy_eV_per_atom": -0.4, "structure_is_from": "the Materials Project"}], "energy_above_that_mixture_meV_per_atom": 76}, "notes_on_the_results": {"notes": ["In a separate calculation of its elastic constants at 0 K, a strain lowered the structure's energy, so it came out mechanically unstable. These values are for it undistorted.", "The formation energy is relative to hcp Mg, ω-Ti (lower in r²SCAN than its usual form), ferromagnetic fcc Ni and fcc Rh.", "DFT often gives a metal weak moments that the real one lacks, so this one's may not be real."]}, "run_times": {"relaxation_and_ground_state": ["The learned potential PET-OMat, first guess at the structure, which DFT may not use (4 atoms): 13 s on 4 vCPUs (AMD EPYC).", "r²SCAN single point, 5 runs: from 5 s (4 atoms, 8×8×8 k-mesh, light settings) to 27 s (16 atoms, 128 k-points, spin-polarised, light settings) on 4 vCPUs (AMD EPYC), summing to 60 s.", "r²SCAN single point (8 atoms, 2,048 k-points, spin-polarised): 98 s on 16 vCPUs (AMD EPYC).", "r²SCAN relaxation, 2 runs (4 atoms, 9×9×9 k-mesh, spin-polarised, 4 steps): 12 s each on 4 vCPUs (AMD EPYC).", "r²SCAN relaxation (4 atoms, 16×16×16 k-mesh, spin-polarised, 5 steps): 14 s on 16 vCPUs (AMD EPYC).", "r²SCAN single point (8 atoms, 256 k-points, spin-polarised, light settings): 30 s on 4 vCPUs (AMD EPYC).", "r²SCAN single point with band energies (4 atoms, 16×16×16 k-mesh, bands at 132 k-points, spin-polarised): 23 s on 4 vCPUs (AMD EPYC).", "Together these used 40 vCPU-minutes."]}}